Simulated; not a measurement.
{"subject": "2H-MoS₂ with V on 4.17% of the Mo sites (7.7×10²⁰ cm⁻³)", "series": ["Dopants on 4.17% of the Mo sites of 2H-MoS₂ (7.7×10²⁰ cm⁻³)", "V on Mo in 2H-MoS₂"], "host": {"name": "2H-MoS₂", "space_group": "P6_3/mmc", "conventional_vectors_ang": {"a": [3.173, 0.0, 0.0], "b": [-1.587, 2.748, 0.0], "c": [0.0, 0.0, 12.436]}, "about": "Its lattice was relaxed beforehand in our DFT code, with r²SCAN+rVV10. It's the bulk layered crystal, and not a monolayer. Where the cell has several layers, only one holds a dopant.", "conduction_edge_at": "0.53 of the way from Γ to K", "valence_edge_at": "Γ"}, "cell": {"about": "One neutral dopant in a periodic cell with the undoped lattice, so the dopants form an ordered array, all of them substitutional, with no pairs, clusters or compensating defects. It doesn't show whether so much can be dissolved, or how much of it would be active in a real sample. In particular, one neutral dopant can't form a negative DX centre by taking another's electron.", "formula": "Mo23S48V", "nearest_dopants_apart_ang": 11.0, "vectors_ang": [[0.0, 10.992, 0.0], [-9.52, 5.496, 0.0], [0.0, 0.0, 12.436]]}, "structure": {"method": "r²SCAN+rVV10 in VASP 6.6.1 (our patched build), on a k-mesh of 3×3×3, through Γ, with our own optimiser. PBEsol first relaxed 6 starts with no symmetry in a cell of 72 atoms: the dopant on its site, with its neighbours moved out or in, with a bond broken in either of two ways, and shaken. r²SCAN+rVV10 then relaxed the lowest few there, each with the symmetry that it nearly had, and the best once more with no symmetry and a bond stretched. A form with less symmetry is taken only if it's lower by about 0.03 eV. In r²SCAN+rVV10, a dopant whose valence differs from the replaced atom's began with a moment, and unless one is given lost it, or was lower without it. A hybrid's own relaxation, which wasn't run, might trap a carrier that this leaves free.", "site": "Mo site, beside 6 S", "point_group": "-6m2", "keeps_the_site's_symmetry": true, "dopant's_move_ang": 0.0, "bonds_ang": ["S 2.351", "S 2.351", "S 2.351", "S 2.351", "S 2.351", "S 2.351"], "the_replaced_atom's_bonds_ang": ["S 2.405", "S 2.405", "S 2.405", "S 2.405", "S 2.405", "S 2.405"], "atoms_near_the_dopant_ang": ["V 0.000 0.000 0.000", "S 0.000 1.790 1.523", "S 0.000 1.790 -1.523", "S -1.551 -0.895 1.523", "S -1.551 -0.895 -1.523", "S 1.551 -0.895 1.523", "S 1.551 -0.895 -1.523", "Mo 1.587 2.748 0.000", "Mo -1.587 2.748 0.000", "Mo 3.174 0.000 0.000", "Mo -1.587 -2.748 0.000", "Mo -3.174 0.000 0.000", "Mo 1.587 -2.748 0.000", "S 3.169 1.830 1.555", "S 3.169 1.830 -1.555", "S 0.000 -3.660 1.555", "S 0.000 -3.660 -1.555", "S -3.169 1.830 1.555", "S -3.169 1.830 -1.555"]}, "lattice_strain": {"method": "r²SCAN+rVV10 in VASP 6.6.1 (our patched build): the doped cell's stress, less the undoped cell's and corrected for the plane waves' cutoff and the forces left on its atoms, over the host's stiffness. This is the strain that would free the cell, to first order, averaged over the dopant's orientations. It includes the free carriers' own effect. The bands below are at the undoped lattice, and the gap's further change is the undoped host's under this strain, in r²SCAN+rVV10.", "known_error": "Against measured lattices, for 17 dopants in Si, Ge, diamond, GaAs, GaSb and two oxides, the median error in the strain over the dopants' density was 0.25 Å³, or 9%, with every sign right, which passed our check. In those oxides, Nb's in SrTiO₃ was 1% too large, and Sn's in In₂O₃ 37% too small. It has no layered host.", "mean_linear_strain_percent": -0.222, "by_axis_percent": {"across c": 0.116, "along c": -0.9}, "linear_strain_over_the_dopants'_density_ang3": -2.89, "gap's_further_change_eV": -0.05}, "bands": {"method": "Each method is a self-consistent run in VASP 6.6.1 (our patched build) on the structure above, with a Gaussian smearing of 0.08 eV and no spin–orbit coupling. Our own script unfolds its orbitals by projecting them on the host's Bloch states. A doped cell's band edge is where most of the weight of the host's edge state has gone, so the dopant's own states may lie in the gap beyond it. Where the dopant splits degenerate states, an edge or valley is the mean of those that fold onto one k-point of the cell. Changes are from the same cell with no dopant, and an edge's own shift is against the mean potential at the cores of the host's atoms beyond the dopant's neighbours. A share on an atom is that of the weight within all the atoms' spheres. Carriers count as free where over half of their orbital (or 35%, if that gives a whole number of them) lies on the host's few states nearest the edge, or nearly all on its nearest dozen, and the edge itself holds some. Two filled orbitals that share one such state evenly count as one. The plane waves reach 330 eV, with the PAW files Mo_sv, S_GW and V_sv. The undoped host's Fermi surface for that many carriers comes from fine k-meshes of its primitive cell, in the same method, at 0 K, and gives the rigid bands' values. The unfolded band's shift and slope at 2 pairs of k-points then give the values with the dopant, and those with the same carriers in a uniform background in its place. Those points lie away from the array's Bragg planes, on HSE06's surface for the nearest of 0.5, 1, 2 or 3 carriers in the cell. An ordered array also slows an orbital just by mixing in the host's states that it folds nearby, as a random alloy wouldn't. So the slope is divided by that which the same mixture of up to 14 of the nearest would have in the rigid bands. The Fermi level and the edges keep the array's repulsion between those states, except among nearly level ones, whose mean is taken. The optical mass is ne²/ε₀ωp², with ωp unscreened, so a measured plasma edge lies lower by about √ε∞. It has no enhancement by phonons. None of these functionals has the carriers' dynamical screening, which narrows a real doped crystal's gap, and only the hybrid has part of their exchange. The array folds host states near the valence edge onto each other, and the dopant's self-consistent potential mixes them. The scattering potential is the root-mean-square matrix element between those that first become nearly level, about 0.62 eV from the edge and 0.66 Å⁻¹ apart, times the cell's volume. Where a second band is nearly level at the same wavevector, the mean includes the element with it too, which may be zero by symmetry. In the Born approximation the rate of scattering between them goes as its square. It isn't a mobility, and says nothing of scattering between other states. It's left out where the dopant mixes them strongly with further levels.", "known_error": "The masses missed our check against measured plasma energies: for 10 pairs of host and dopant, HSE06's median error was 32%, and the meta-GGAs' 19 to 34%. In HSE06, Mo in In₂O₃ got no mass, and counts as a miss. P in Ge was within 1%, Sn in In₂O₃ about 10% too light, C in GaAs 45% too heavy, and Nb in SrTiO₃ 65% too light. Two labs' masses for Al in ZnO themselves differ by a factor of 1.8. The rise of the absorption edge, or of the Fermi level over the valence edge, missed our check: for 10 donors in oxides and GaN, HSE06's was always above the measured one, by a median of 0.24 eV, or 82%, and the meta-GGAs' by 0.23 to 0.29 eV. It had the right order in 39 of the 41 pairs of one lab's samples that differ by over 0.05 eV. The gap's narrowing by carriers missed our check: for Si in β-Ga₂O₃ and Zn in GaAs, HSE06 gave only about 12% of that inferred from measurements, and the meta-GGAs about 5%. In our tests on F in ZnO and Al in Si, a cutoff of 620 eV with finer grids moved the meta-GGAs' change of gap, Fermi level and mass by at most 1%. For Al in 54 atoms of Si, a finer k-mesh moved HSE06's by 3%, 1% and under 1%. The array's shape matters. For 147 dopants in two shapes of cell, scaled to one concentration, r²SCAN's change of gap differed by a median of 0.012 eV (28% of it), and for one in ten by over 0.04 eV, or more than its own size. Between two shapes of cell, for 120 donors and acceptors in r²SCAN, the dopant's effect on the Fermi level differed by a median of 0.006 eV (2% of its depth), and for one in ten by over 0.04 eV (9%). Its effect on the mass differed by under 4% of the mass for nine in ten. ", "HSE06, a screened hybrid": {"k_mesh": "2×2×2, shifted off Γ", "spin": "It was run without spin.", "outcome": "Each dopant gives 1 free hole to the host's valence band, or 7.7×10²⁰ cm⁻³.", "undoped_gap_eV": 1.489, "gap_change_eV": -0.114, "conduction_edge": {"shift_eV": 0.044, "weight_kept_percent": 98, "on_the_dopant_percent": 1.0}, "valence_edge": {"shift_eV": 0.158, "weight_kept_percent": 96, "on_the_dopant_percent": 5.5}, "next_valleys": [{"band": "conduction", "at": "K", "from_the_edge_when_undoped_eV": 0.001, "change_eV": -0.022}], "free_holes": {"with_the_dopant": {"fermi_level_below_the_valence_edge_eV": 0.388, "fermi_level_below_the_conduction_edge_eV": 1.764, "optical_mass_in_electron_masses": 0.79, "unscreened_plasma_energy_eV": 1.16}, "undoped_in_a_uniform_background": {"gap_change_eV": -0.056, "fermi_level_below_the_valence_edge_eV": 0.426, "optical_mass_in_electron_masses": 0.757, "unscreened_plasma_energy_eV": 1.18}, "undoped_with_rigid_bands": {"fermi_level_below_the_valence_edge_eV": 0.408, "optical_mass_in_electron_masses": 0.785, "optical_mass_by_axis": {"across c": 0.731, "along c": 0.919}, "unscreened_plasma_energy_eV": 1.16, "states_at_the_fermi_level_per_eV_cm3": 3.2e+21}}, "band_at_the_fermi_surface": {"slope_over_the_undoped_band's": 0.99, "at_each_pair_of_k_points": [0.99, 1.0], "with_only_the_seven_nearest_put_down_to_the_array": 0.96, "with_the_array's_own_slowing": 0.88, "weight_kept_percent": 85, "on_the_dopant_percent": 9.9, "mostly_in_its_shell": "d", "on_the_replaced_atom_when_undoped_percent": 2.9}, "scattering_potential_for_holes_eV_ang3": 110.0}, "r²SCAN, a meta-GGA": {"k_mesh": "5×5×5, through Γ", "spin": "It was run without spin.", "outcome": "Each dopant gives 1 free hole to the host's valence band, or 7.7×10²⁰ cm⁻³.", "undoped_gap_eV": 1.03, "gap_change_eV": -0.046, "conduction_edge": {"shift_eV": 0.04, "weight_kept_percent": 98, "on_the_dopant_percent": 0.9}, "valence_edge": {"shift_eV": 0.086, "weight_kept_percent": 97, "on_the_dopant_percent": 5.5}, "next_valleys": [{"band": "conduction", "at": "K", "from_the_edge_when_undoped_eV": 0.064, "change_eV": -0.022}], "free_holes": {"with_the_dopant": {"fermi_level_below_the_valence_edge_eV": 0.351, "fermi_level_below_the_conduction_edge_eV": 1.335, "optical_mass_in_electron_masses": 0.88, "unscreened_plasma_energy_eV": 1.1}, "undoped_in_a_uniform_background": {"gap_change_eV": 0.009, "fermi_level_below_the_valence_edge_eV": 0.38, "optical_mass_in_electron_masses": 0.842, "unscreened_plasma_energy_eV": 1.12}, "undoped_with_rigid_bands": {"fermi_level_below_the_valence_edge_eV": 0.382, "optical_mass_in_electron_masses": 0.839, "optical_mass_by_axis": {"across c": 0.78, "along c": 0.989}, "unscreened_plasma_energy_eV": 1.12, "states_at_the_fermi_level_per_eV_cm3": 3.4e+21}, "rigid_bands'_change_with_spin_orbit_coupling": {"fermi_level's_depth_eV": 0.0, "optical_mass_percent": 0}}, "band_at_the_fermi_surface": {"slope_over_the_undoped_band's": 0.95, "at_each_pair_of_k_points": [0.95, 0.96], "with_only_the_seven_nearest_put_down_to_the_array": 0.93, "with_the_array's_own_slowing": 0.87, "weight_kept_percent": 88, "on_the_dopant_percent": 9.4, "mostly_in_its_shell": "d", "on_the_replaced_atom_when_undoped_percent": 2.9}, "scattering_potential_for_holes_eV_ang3": 77.0}, "TASK, a meta-GGA made for band gaps": {"k_mesh": "5×5×5, through Γ", "spin": "It was run without spin.", "outcome": "Each dopant gives 1 free hole to the host's valence band, or 7.7×10²⁰ cm⁻³.", "undoped_gap_eV": 1.225, "gap_change_eV": -0.06, "conduction_edge": {"shift_eV": 0.036, "weight_kept_percent": 97, "on_the_dopant_percent": 1.2}, "valence_edge": {"shift_eV": 0.096, "weight_kept_percent": 96, "on_the_dopant_percent": 5.6}, "next_valleys": [{"band": "conduction", "at": "K", "from_the_edge_when_undoped_eV": -0.072, "change_eV": -0.014}], "free_holes": {"with_the_dopant": {"fermi_level_below_the_valence_edge_eV": 0.364, "fermi_level_below_the_conduction_edge_eV": 1.529, "optical_mass_in_electron_masses": 0.845, "unscreened_plasma_energy_eV": 1.12}, "undoped_in_a_uniform_background": {"gap_change_eV": 0.007, "fermi_level_below_the_valence_edge_eV": 0.399, "optical_mass_in_electron_masses": 0.806, "unscreened_plasma_energy_eV": 1.15}, "undoped_with_rigid_bands": {"fermi_level_below_the_valence_edge_eV": 0.4, "optical_mass_in_electron_masses": 0.804, "optical_mass_by_axis": {"across c": 0.747, "along c": 0.951}, "unscreened_plasma_energy_eV": 1.15, "states_at_the_fermi_level_per_eV_cm3": 3.2e+21}}, "band_at_the_fermi_surface": {"slope_over_the_undoped_band's": 0.95, "at_each_pair_of_k_points": [0.95, 0.96], "with_only_the_seven_nearest_put_down_to_the_array": 0.92, "with_the_array's_own_slowing": 0.85, "weight_kept_percent": 86, "on_the_dopant_percent": 9.9, "mostly_in_its_shell": "d", "on_the_replaced_atom_when_undoped_percent": 2.9}, "scattering_potential_for_holes_eV_ang3": 87.0, "notes": ["In this method the undoped conduction band has another state 0.07 eV further into the gap than the edge that is followed, and so a narrower gap than is given."]}, "LAK, a meta-GGA made for gaps and bonding": {"k_mesh": "5×5×5, through Γ", "spin": "It was run without spin.", "outcome": "Each dopant gives 1 free hole to the host's valence band, or 7.7×10²⁰ cm⁻³.", "undoped_gap_eV": 1.08, "gap_change_eV": -0.053, "conduction_edge": {"shift_eV": 0.04, "weight_kept_percent": 98, "on_the_dopant_percent": 0.9}, "valence_edge": {"shift_eV": 0.093, "weight_kept_percent": 96, "on_the_dopant_percent": 5.5}, "next_valleys": [{"band": "conduction", "at": "K", "from_the_edge_when_undoped_eV": 0.039, "change_eV": -0.019}], "free_holes": {"with_the_dopant": {"fermi_level_below_the_valence_edge_eV": 0.353, "fermi_level_below_the_conduction_edge_eV": 1.38, "optical_mass_in_electron_masses": 0.875, "unscreened_plasma_energy_eV": 1.1}, "undoped_in_a_uniform_background": {"gap_change_eV": 0.005, "fermi_level_below_the_valence_edge_eV": 0.385, "optical_mass_in_electron_masses": 0.836, "unscreened_plasma_energy_eV": 1.13}, "undoped_with_rigid_bands": {"fermi_level_below_the_valence_edge_eV": 0.386, "optical_mass_in_electron_masses": 0.834, "optical_mass_by_axis": {"across c": 0.78, "along c": 0.969}, "unscreened_plasma_energy_eV": 1.13, "states_at_the_fermi_level_per_eV_cm3": 3.3e+21}}, "band_at_the_fermi_surface": {"slope_over_the_undoped_band's": 0.95, "at_each_pair_of_k_points": [0.95, 0.96], "with_only_the_seven_nearest_put_down_to_the_array": 0.92, "with_the_array's_own_slowing": 0.86, "weight_kept_percent": 87, "on_the_dopant_percent": 9.6, "mostly_in_its_shell": "d", "on_the_replaced_atom_when_undoped_percent": 2.9}, "scattering_potential_for_holes_eV_ang3": 81.0}, "agreement": "The methods agree on the number of free carriers. At the undoped lattice the gap narrows in HSE06, r²SCAN, TASK and LAK. Against the rigid bands', the optical mass changes by no more than 8% in HSE06, r²SCAN, TASK and LAK."}, "run_times": ["PBEsol relaxation of a doped cell in VASP, 6 runs (72 atoms): 651 to 1,356 s each on 16 vCPUs (AMD EPYC, Intel Xeon).", "r²SCAN+rVV10 relaxation of a doped cell in VASP, 2 runs (72 atoms): 1,265 to 3,104 s each on 32 vCPUs (AMD EPYC).", "r²SCAN bands of the doped cell in VASP (72 atoms): 1,043 s on 32 vCPUs (Intel Xeon).", "r²SCAN+rVV10 stress of the doped cell in VASP (72 atoms): 2,160 s on 32 vCPUs (AMD EPYC).", "r²SCAN+rVV10 stress of the undoped cell in VASP (72 atoms): 1,546 s on 32 vCPUs (AMD EPYC).", "r²SCAN bands of the undoped cell in VASP (72 atoms): 1,146 s on 32 vCPUs (Intel Xeon).", "r²SCAN bands of the undoped cell with carriers in a uniform background in VASP (72 atoms): 1,047 s on 32 vCPUs (AMD EPYC).", "TASK bands of the doped cell in VASP (72 atoms): 1,028 s on 32 vCPUs (Intel Xeon).", "TASK bands of the undoped cell in VASP (72 atoms): 1,119 s on 32 vCPUs (AMD EPYC).", "TASK bands of the undoped cell with carriers in a uniform background in VASP (72 atoms): 1,542 s on 32 vCPUs (AMD EPYC).", "LAK bands of the doped cell in VASP (72 atoms): 1,089 s on 32 vCPUs (AMD EPYC).", "LAK bands of the undoped cell in VASP (72 atoms): 828 s on 32 vCPUs (AMD EPYC).", "LAK bands of the undoped cell with carriers in a uniform background in VASP (72 atoms): 1,079 s on 32 vCPUs (AMD EPYC).", "HSE06 bands of the doped cell in VASP (72 atoms): 14,853 s on 32 vCPUs (AMD EPYC).", "HSE06 bands of the undoped cell in VASP (72 atoms): 6,983 s on 32 vCPUs (AMD EPYC).", "HSE06 bands of the undoped cell with carriers in a uniform background in VASP (72 atoms): 7,673 s on 32 vCPUs (AMD EPYC)."]}